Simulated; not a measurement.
{"formula": "Sr3Ir4Ge4", "space_group": "I-43m", "property": "orbital make-up of the electronic states", "method": {"name": "r²SCAN, with Löwdin's projections of the states", "program": "our DFT code", "known_error": "In our tests on 61 crystals, our DFT code and VASP agreed within 0.05 eV on a centre and 1 point on a share nine times in ten, but another choice of orbitals often changes a share by 10 to 60% of itself, and typically moves a centre by 0.1 eV, or by 0.3 for an early metal's d and 0.7 for a metal's p."}, "notes": ["Our DFT code projects the states on free atoms' orbitals, made orthogonal by Löwdin's method, and our own script averages over energy, so counts and shares are approximate.", "A shell's centre is the mean energy of the middle 80% of its filled states, over all its element's atoms, and its marks are the means around their 10% and 90% points. Its count includes its share of the bonds, so a formally empty shell has one too.", "Energies are from the Fermi level, and states are counted down to −12 eV, or −17 for Ge 4s and Ge 4p. A shell may have gaps between its marks, so its centre is a mean and needn't be a level. Weight in a distant band can pull a mark far out, and the centre too.", "Densities of states are of both spins, and are converged to about 5%, except beside narrow peaks and in dips. Those at the Fermi level are averaged over about 0.1 eV, so beside a steep edge they take in its tail.", "The rest of the states lies in shells that aren't named, such as most elements' outer s, or in no orbital, as between the atoms. Most metals' empty p shells aren't projected on, so their neighbours' counts and shares take in part of that weight.", "The empty d shell of Sr is projected on for the shares, and not for the counts.", "The d shell of Sr is wide enough to take in part of the neighbours' states, so its weight at the Fermi level can be too high.", "These states are calculated without spin–orbit coupling, which would split Ir 5d."], "values": {"filled_shells": {"Ir 5d": {"electrons_per_atom": 8.2, "centre_eV": -2.87, "lower_mark_eV": -5.2, "upper_mark_eV": -1.0}, "Ge 4s": {"electrons_per_atom": 1.5, "centre_eV": -9.1, "lower_mark_eV": -10.3, "upper_mark_eV": -4.1}, "Ge 4p": {"electrons_per_atom": 3.1, "centre_eV": -3.33, "lower_mark_eV": -5.5, "upper_mark_eV": -0.7}}, "states_at_the_fermi_level_per_eV_per_atom": 0.62, "mean_states_per_eV_per_atom_in_ranges_from_the_fermi_level": {"−1.5 to 0 eV": 0.53, "−0.3 to 0 eV": 0.56, "0 to 0.3 eV": 0.32, "0 to 1.5 eV": 0.33}, "shares_at_the_fermi_level_percent": {"Ir 5d": 39, "Ge 4p": 25, "Sr 4d": 21, "Ge 4s": 4, "the rest": 11}, "states_at_the_fermi_level_per_eV_per_atom_of_its_element": {"Sr 4d": 0.47, "Ir 5d": 0.67, "Ge 4s": 0.068, "Ge 4p": 0.42}}, "structure": {"cell": {"a": 7.71}, "sites": [["Sr", "6b", 0, 0.5, 0.5], ["Ir", "8c", 0.1328, 0.1328, 0.1328], ["Ge", "8c", 0.3127, 0.3127, 0.3127]], "relaxed_in": "r²SCAN", "starting_structure": "a calculated one, made by putting other elements into a structure from the Materials Project or the Crystallography Open Database and relaxing it with the learned potential PET-OMat"}, "ground_state": {"method": "r²SCAN", "program": "our DFT code", "energy_above_hull_meV_per_atom": 0, "magnetic_order": "none"}, "notes_on_the_results": {"notes": ["Within 1.5 eV of the Fermi level the density of states, per eV and atom and averaged over about 0.1 eV, is highest (1.23) at +1.40 eV. Unaveraged, it is under 0.002, as in a gap or a very light band, from about +0.84 to +1.14 eV."]}, "run_times": {"this_property": ["Our DFT code, r²SCAN single point with density of states, 2 runs (11 atoms, 7×7×7 k-mesh, 12×12×12 k-mesh for the density of states): 20 to 21 s each on 16 vCPUs (AMD EPYC).", "Of these, the runs added for the analysis of the shells (methods run: r²SCAN) used 5.6 vCPU-minutes.", "Of these, the runs added for the analysis of the Fermi level (methods run: r²SCAN) used 5.3 vCPU-minutes.", "A calculation may also rest on runs that weren't added for it."]}}